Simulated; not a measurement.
{"formula": "TiNiGe", "space_group": "F-43m", "property": "relaxed structure and formation energy", "method": {"name": "r²SCAN", "program": "dft", "known_error": "On alloys and other crystals with few anions or none in our tests, it missed measured formation enthalpies by 0.05 eV per atom and volumes by 1.5% on average. Its competing phases and elements may have used one too. Put on one zero, their energies agreed within 0.13 meV per atom in nine of ten, but about one magnetic run in fifty ended in another state."}, "notes": ["A learned potential took the relaxation's first steps, and DFT finished it. No distortion of lower symmetry was looked for, except any that an order of spins or orbitals brings, so the crystal may be unstable against one.", "The hull is built from a list of measured and predicted phases of these elements, in the same method. Most of those were relaxed by a learned potential and then loosely by DFT, which in a few left the potential's cell as it was.", "In our tests the cohesive energies of 22 transition metals missed by 0.4 eV per atom on average, and a compound carries its elements' errors in proportion.", "The formation energy is relative to ω-Ti (lower in r²SCAN than its usual form), ferromagnetic fcc Ni and diamond Ge.", "In an intermetallic compound, boride, carbide or silicide of a transition metal, the gap in r²SCAN can be too wide as well as too narrow."], "structure": {"cell": {"a": 5.619}, "sites": [["Ti", "4a", 0, 0, 0], ["Ni", "4c", 0.25, 0.25, 0.25], ["Ge", "4b", 0.5, 0.5, 0.5]], "relaxed_in": "r²SCAN", "before_relaxation": {"source": "a calculated one from the Alexandria database", "space_group": "F-43m", "cell": {"a": 5.666}, "sites": [["Ti", "4a", 0, 0, 0], ["Ni", "4c", 0.25, 0.25, 0.25], ["Ge", "4b", 0.5, 0.5, 0.5]]}}, "values": {"formation_energy_eV_per_atom": -0.749, "energy_above_hull_meV_per_atom": 0, "cohesive_energy_eV_per_atom": 5.15, "band_gap_eV": 0.75, "gap_is_direct": false, "least_direct_gap_eV": 1.65, "density_g_per_cm3": 6.71, "volume_Å3_per_atom": 14.78, "magnetic_order": "none", "dimensions_of_bonding": 3, "is_polar": false, "nearest_neighbours_Å": {"Ni–Ge": 2.43, "Ti–Ni": 2.43}, "neighbours": {"Ti": "4 Ni at 2.43 Å and 6 Ge at 2.81 Å", "Ni": "4 Ti at 2.43 Å and 4 Ge at 2.43 Å", "Ge": "4 Ni at 2.43 Å and 6 Ti at 2.81 Å"}, "shortest_distances_of_other_pairs_Å": {"Ti–Ti": 3.97, "Ni–Ni": 3.97, "Ge–Ge": 3.97}, "lowest_mixture_of_other_formulas": [{"formula": "Ti3Ni4Ge4", "space_group": "Immm", "share_of_atoms": 0.733, "formation_energy_eV_per_atom": -0.592, "structure_is_by_analogy": true}, {"formula": "Ti5Ge3", "space_group": "P6_3/mcm", "share_of_atoms": 0.178, "formation_energy_eV_per_atom": -0.75, "structure_is_from": "the Materials Project"}, {"formula": "TiNi3", "space_group": "P6_3/mmc", "share_of_atoms": 0.089, "formation_energy_eV_per_atom": -0.465, "structure_is_from": "the Materials Project"}], "energy_above_that_mixture_meV_per_atom": -140}, "measured": ["Measured on NiTiGe (NiTiSi type, Pnma): density 7.11 g/cm³ (293 K, X-ray density, X-ray diffraction)."], "notes_on_the_results": {"notes": ["Another structure of this formula, one from the Materials Project in space group Pnma, lies 48 meV per atom above the crystal.", "The relaxed crystal is itself among the listed phases, one built by analogy with a form of TiPtGe.", "No moments survive from a start with parallel spins.", "The band gap is indirect, from Γ to X. The least direct gap lies at X."]}, "run_times": {"relaxation_and_ground_state": ["The learned potential PET-OMat, first guess at the structure, which DFT may not use (3 atoms): 8 s on 4 vCPUs (Intel Xeon).", "r²SCAN single point, 2 runs (3 atoms): 6 s (6×6×6 k-mesh, spin-polarised) and 6 s (1,024 k-points) on 4 vCPUs (AMD EPYC).", "r²SCAN relaxation (3 atoms, 432 k-points, 5 steps): 6 s on 4 vCPUs (AMD EPYC).", "r²SCAN single point with band energies, 2 runs (3 atoms, 8×8×8 k-mesh): 6 s (bands at 108 k-points) and 6 s (bands at 22 k-points) on 4 vCPUs (AMD EPYC).", "Together these used 2.5 vCPU-minutes."]}}